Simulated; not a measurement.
{"formula": "BaErAgS3", "space_group": "C2/m", "property": "refractive index and optical absorption", "method": {"name": "r²SCAN by independent particles, moved to HSE06's gap, without excitons, local fields, phonons or spin–orbit coupling", "program": "our DFT code"}, "notes": ["The 4f electrons of Er are held in the core, so every transition from or to them is missing, and the real crystal can absorb light below these onsets.", "The onsets share the error of HSE06's gap. In our tests on 80 compounds of Cu or Ag, HSE06 missed the measured gap by 0.35 eV on average, and was usually too narrow.", "Coordinates of k are in the reciprocal axes of the conventional cell.", "The remaining notes are on the crystal's structure and ground state.", "Er is calculated as trivalent, with its 4f electrons held in the core, so their moment and levels are left out. Its PAW file is pslibrary's, regenerated with an added f projector that was set by agreement with VASP.", "r²SCAN puts Cu's and Ag's filled d levels too high, so such a compound's gap is typically 0.6 to 1.1 eV too narrow, and can close."], "caution": "Some of these results are doubtful; see the notes after them.", "structure": {"cell": {"a": 17.442, "b": 4.03, "c": 8.553, "beta": 102.87}, "sites": [["Ag", "4i", 0.0188, 0, 0.7104], ["Ba", "4i", 0.3642, 0, 0.9296], ["Er", "4i", 0.3363, 0, 0.4198], ["S", "2a", 0, 0, 0], ["S", "2d", 0, 0.5, 0.5], ["S", "4i", 0.1748, 0, 0.3707], ["S", "4i", 0.1763, 0, 0.7997]], "relaxed_in": "r²SCAN", "starting_structure": "a measured one from the Crystallography Open Database"}, "values": {"refractive_index_at_long_wavelengths": 2.41, "electronic_permittivity": 5.8, "refractive_index_at_589_nm": 2.58, "refractive_index_at_589_nm_by_polarisation": {"nearly perpendicular to the bc plane": 2.53, "at 3° from c": 2.58, "along b": 2.62}, "birefringence_at_long_wavelengths": 0.021, "birefringence_at_589_nm": 0.086, "abbe_number": null, "onset_of_direct_absorption_at_1_per_μm_eV": 2.66, "onset_above_band_gap_eV": 0.8, "onset_of_direct_absorption_at_10_per_μm_eV": 3.57, "direct_absorption_at_589_nm_per_μm": 0.32, "efficiency_of_an_ideal_solar_cell_0.5_μm_thick_by_direct_absorption_percent": 10.7}, "ground_state": {"method": "r²SCAN", "program": "our DFT code", "energy_above_hull_meV_per_atom": 11, "magnetic_order_without_4f_moments": "none"}, "notes_on_the_results": {"notes": ["Every transition is moved up by 0.60 eV, which makes the least direct gap 1.91 eV, as in HSE06. The band gap in HSE06 is 1.86 eV, and without phonons nothing is absorbed between the two.", "The transition across r²SCAN's least direct gap, at the zone-boundary point k = (1, 0, 0), is forbidden or nearly so: its Kane energy 2|p|²/m is under 0.01 eV. The first transition at that point whose mean Kane energy is 1 eV or more lies 1.86 eV higher.", "Direct absorption that is under 1 per μm, but can still matter in a thick piece, begins at the least direct gap of 1.91 eV.", "Some polarisation reaches 1 per μm at 2.11 eV, and at 3.09 eV all of them do, a spread of 0.97 eV. The first polarisation lies along b and the last at 28° from a, 90° apart. In between, the strongest absorption falls back to 1.2 per μm, at 2.30 eV.", "Up to 9 eV, the mean ε₂, smoothed, has peaks of 6.6 at 5.3 eV and 7.7 at 7.5 eV.", "Light of 589 nm lies above the direct gap, so the index there is the real part of a complex one, which we haven't tested and which can change fast with the wavelength. The mean index rises by 0.1295 from 656 to 486 nm, for an Abbe number of 12.2, which doesn't count, since the crystal absorbs at or near those wavelengths.", "Sunlight (AM1.5G) offers 18.0 mA/cm² above the band gap of 1.86 eV, of which a film 500 nm thick on a mirror, with no reflection at its front, absorbs 7.6. With only the radiative loss of a perfect absorber with that gap, a film's efficiency would be 10.7%."], "on_the_method": {"known_error": "We have no test with 4f electrons held in the core, and in our tests on 54 other crystals with direct gaps over 1.2 eV, it missed the refractive index measured below the gap by 3% on average."}}, "run_times": {"this_property": ["Our DFT code, HSE06 single point with band energies (12 atoms, 64 k-points, bands at 3 k-points): 3.9 min on 16 vCPUs (AMD EPYC).", "Our DFT code, r²SCAN single point with independent-particle optics, 2 runs (12 atoms, 80 k-points): 31 s (1 k-point for the optics, 39 empty bands) and 7.0 min (74 empty bands) on 4 vCPUs (AMD EPYC).", "Together these used 93 vCPU-minutes."]}}